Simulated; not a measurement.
{"conductor": "NiSi2 (fluorite)", "space_group": "Fm-3m (225)", "shape": "a free-standing wire along [110]", "atoms_in_the_bare_cut's_repeat": "Ni30Si59", "nominal_diameter_nm_at_r²SCAN's_lattice": 1.97, "series": ["The wires of NiSi2 (fluorite) along [110]"], "about": "The ballistic conductance counts the channels that are open along the current, with the atoms at rest. It's the most that this perfect periodic structure could pass, with ideal contacts, and isn't a resistivity: a real line conducts far less once it's longer than a mean free path, and roughness can scatter its surface's states most.", "method": "Plane-wave PAW DFT in VASP, in r²SCAN, PBEsol and RPBE, at 450 eV, with the datasets Si and Ni, about 11 Å of vacuum and no dipole correction. The structure is r²SCAN's, and in PBEsol and RPBE it's scaled evenly to that method's own bulk volume, without being relaxed again. The self-consistent run, which gives the work function, has a Gaussian smearing of 0.06 eV, and k-points that span 60 Å or more. In its fixed potential we took the bands and their slopes at 49 k-points in r²SCAN, on a mesh that is 3 times as fine near the Fermi level. Our own script then continued each level linearly across its cell of that mesh, found the chemical potential at 300 K, and averaged the number of open channels over the electrons' energies. The bulk's values are calculated likewise, along the same direction. The nominal diameter and cross-section are those of a cylinder that holds the conductor's atoms at the bulk's mean volume for an atom. The excess energy is at 0 K, over as much of the bulk crystal as its atoms make, with the rest as Ni metal. That is a lower bound, as the conductor may form a richer compound before it can stand beside that element. 1 fΩ m² is 10⁻¹⁵ Ω m², and one quantum is 77.5 µS.", "structure_found_by": "Of the round cuts of about this diameter through the crystal, we took the one that breaks the fewest bonds for its girth and keeps near the formula, by a count of bonds and not by DFT. It keeps r²SCAN's bulk lattice along its axis, in the shortest repeat. PBEsol relaxed all its atoms, both as cut and from a shaken start with no symmetry. The shaken one ended no lower, to within 21 meV, so r²SCAN then relaxed the other. Longer repeats and other packings weren't searched, so it needn't be the lowest form, and a real wire might reconstruct or break up. r²SCAN's relaxation has 0.1 eV of smearing, and k-points that span 40 Å or more. With those it also tried a start with parallel moments and one with mixed signs. No moment of 0.1 μB stayed that lowers the cell by 3 meV, so the final runs start with no spin.", "tests": "Our sums gave free electrons' exact conductance within 1% in one, two and three dimensions, but they can miscount at a node or a small gap, usually upwards, unless the mesh there is very fine. Several metals' bulk conductances are within about 1% of those that a second code, our DFT code, gave by another method, and CoSi's and CuAl2's within 3%. A finer mesh moved most tested bulks' by at most about 1%. In six wires, of Cu, Ru, Mo, NiAl, CoSi and NbAs, a cutoff of 600 eV, 5 Å more vacuum or denser k-points in the self-consistent run moved r²SCAN's conductance by at most 1.3%, its excess energy by 0.2% and its work function by 0.09 eV (2%). Two other settings matter more. ", "lab_check": "The conductance hasn't been checked against measurements. The work functions missed our check, on 24 clean faces of ten elements, in films of 1.5 nm or more, against Derry, Kern and Worth's recommended values (as arXiv:1902.07811 quotes them). On average r²SCAN's were 0.28 eV (5.9%) off, PBEsol's 0.20 eV (4.2%) and RPBE's 0.41 eV (8.7%), mostly too low, where our mark was 5%. Their changes between faces were 38 to 43% off, against a mark of 35%, though about 89% had the right sign.", "results": {"r²SCAN": {"ballistic_conductance_along": {"[110]": {"in_quanta_of_2e2_over_h": 20.7, "per_area_of_the_cross_section_per_fOhm_m2": 0.528, "the_bulk's_per_fOhm_m2": 0.551, "over_the_bulk's": 0.958, "quanta_with_the_chemical_potential_shifted_by_eV": {"-0.2": 18.1, "-0.1": 20.6, "+0.1": 19.3, "+0.2": 19.6}, "conductivity_over_the_bulk's_if_all_states_had_one_lifetime": 0.799}}, "density_of_states_at_the_chemical_potential_per_eV_and_atom_of_the_conductor": 0.252, "the_bulk's_density_of_states": 0.272, "work_function_eV": 4.59, "excess_energy_eV_per_atom": 0.238, "excess_energy_per_nominal_surface_J_m2": 1.44}, "PBEsol": {"lengths_scaled_by": 1.0016, "ballistic_conductance_along": {"[110]": {"in_quanta_of_2e2_over_h": 19.6, "per_area_of_the_cross_section_per_fOhm_m2": 0.497, "the_bulk's_per_fOhm_m2": 0.584, "over_the_bulk's": 0.851, "quanta_with_the_chemical_potential_shifted_by_eV": {"-0.2": 18.3, "-0.1": 20.5, "+0.1": 18.8, "+0.2": 21.0}, "conductivity_over_the_bulk's_if_all_states_had_one_lifetime": 0.662}}, "density_of_states_at_the_chemical_potential_per_eV_and_atom_of_the_conductor": 0.262, "the_bulk's_density_of_states": 0.29, "work_function_eV": 4.57, "excess_energy_eV_per_atom": 0.251, "excess_energy_per_nominal_surface_J_m2": 1.52}, "RPBE": {"lengths_scaled_by": 1.0172, "ballistic_conductance_along": {"[110]": {"in_quanta_of_2e2_over_h": 19.3, "per_area_of_the_cross_section_per_fOhm_m2": 0.475, "the_bulk's_per_fOhm_m2": 0.595, "over_the_bulk's": 0.797, "quanta_with_the_chemical_potential_shifted_by_eV": {"-0.2": 18.5, "-0.1": 19.8, "+0.1": 20.3, "+0.2": 21.8}, "conductivity_over_the_bulk's_if_all_states_had_one_lifetime": 0.575}}, "density_of_states_at_the_chemical_potential_per_eV_and_atom_of_the_conductor": 0.283, "the_bulk's_density_of_states": 0.3, "work_function_eV": 4.42, "excess_energy_eV_per_atom": 0.189, "excess_energy_per_nominal_surface_J_m2": 1.11}}, "agreement_on_the_conductance_per_area": {"[110]": {"range_across_methods_as_percent_of_their_mean": 11, "it_is": "below the bulk's in every method"}}, "inside_the_wire": {"about": "In r²SCAN. The shares of the conductance along [110] weigh each state by its projections on the atoms' spheres, which favour d orbitals.", "a_bond_joins_atoms_of_the_ideal_cut_within_A": 2.8, "percent_of_the_bulk's_bonds_lost": 12, "mean_change_in_a_bond's_length_percent": -0.9, "widest_distance_across_between_nuclei_A": 19.0, "percent_of_atoms_that_lost_a_bond": 42, "percent_of_the_conductance_on_those": 59}, "structure_in_r²SCAN": {"repeat_A": [[3.8064, 0.0, 0.0]], "currents'_directions": {"[110]": [1.0, 0.0, 0.0]}, "atoms_A": [["Si", 0.0, 8.245, 13.62], ["Si", 0.0, 6.076, 12.085], ["Ni", 0.0, 6.061, 14.406], ["Ni", 0.0, 8.26, 11.299], ["Si", 1.903, 7.144, 15.183], ["Si", 1.903, 9.352, 12.061], ["Ni", 1.903, 9.33, 14.388], ["Si", 1.903, 4.961, 13.644], ["Si", 1.903, 7.175, 10.516], ["Ni", 1.903, 5.02, 11.338], ["Si", 0.0, 10.428, 15.164], ["Si", 0.0, 6.045, 16.738], ["Si", 0.0, 10.452, 10.505], ["Si", 1.903, 9.33, 16.722], ["Si", 1.903, 11.531, 13.609], ["Si", 0.0, 3.871, 15.208], ["Si", 0.0, 8.286, 8.966], ["Ni", 1.903, 7.139, 17.498], ["Ni", 1.903, 11.533, 11.285], ["Si", 0.0, 3.913, 10.555], ["Si", 1.903, 5.0, 8.996], ["Si", 1.903, 2.805, 12.102], ["Ni", 1.903, 2.803, 14.437], ["Ni", 1.903, 7.203, 8.217], ["Si", 0.0, 8.216, 18.292], ["Si", 0.0, 12.64, 12.036], ["Ni", 0.0, 10.386, 17.481], ["Ni", 0.0, 12.599, 14.351], ["Ni", 0.0, 3.871, 17.527], ["Ni", 0.0, 10.473, 8.191], ["Si", 1.903, 4.952, 18.304], ["Si", 1.903, 11.565, 8.953], ["Si", 0.0, 1.7, 13.646], ["Si", 0.0, 6.088, 7.441], ["Si", 1.903, 2.768, 16.758], ["Si", 1.903, 9.378, 7.408], ["Ni", 0.0, 1.786, 11.359], ["Ni", 0.0, 3.96, 8.281], ["Si", 0.0, 12.592, 16.694], ["Si", 1.903, 11.503, 18.249], ["Si", 1.903, 13.695, 15.149], ["Si", 1.903, 7.183, 19.874], ["Si", 1.903, 13.788, 10.534], ["Si", 0.0, 1.659, 8.963], ["Si", 1.903, 0.563, 15.209], ["Si", 1.903, 7.182, 5.847], ["Si", 0.0, 10.445, 19.863], ["Si", 0.0, 14.864, 13.614], ["Si", 1.903, 0.606, 10.515], ["Si", 1.903, 2.77, 7.45], ["Ni", 0.0, 8.256, 20.566], ["Ni", 0.0, 14.798, 11.316], ["Ni", 1.903, 13.593, 17.402], ["Si", 0.0, 3.911, 19.886], ["Si", 0.0, 12.709, 7.444], ["Si", 0.0, 1.634, 18.293], ["Si", 0.0, 10.445, 5.827], ["Ni", 1.903, 5.005, 20.587], ["Ni", 1.903, 13.737, 8.242], ["Si", 0.0, -0.514, 12.05], ["Si", 0.0, 3.842, 5.883], ["Ni", 0.0, -0.424, 14.406], ["Ni", 0.0, 6.095, 5.185], ["Ni", 1.903, 0.615, 17.506], ["Ni", 1.903, 9.364, 5.127], ["Si", 0.0, 6.083, 21.284], ["Si", 0.0, 14.752, 9.028], ["Si", 1.903, 9.369, 21.275], ["Si", 1.903, 15.837, 12.129], ["Ni", 1.903, 11.523, 20.496], ["Ni", 1.903, 15.819, 14.42], ["Ni", 1.903, 0.746, 8.318], ["Si", 0.0, -0.409, 16.684], ["Si", 0.0, 8.247, 4.438], ["Si", 0.0, 14.86, 18.296], ["Si", 1.903, -1.472, 13.603], ["Si", 1.903, 4.987, 4.464], ["Si", 1.903, 13.78, 19.775], ["Si", 1.903, 15.894, 16.787], ["Ni", 1.903, -1.42, 11.382], ["Ni", 1.903, 2.908, 5.25], ["Ni", 0.0, 1.766, 20.54], ["Ni", 0.0, 12.607, 5.203], ["Si", 1.903, 13.633, 5.92], ["Si", 1.903, 2.783, 21.267], ["Si", 1.903, 0.745, 19.813], ["Si", 1.903, 11.582, 4.483], ["Si", 0.0, 12.759, 21.058], ["Si", 0.0, 16.763, 15.396]]}, "run_times": ["r²SCAN relaxation of a bulk crystal, in VASP, 4 runs (1 to 3 atoms): 15 to 55 s each on 16 vCPUs (AMD EPYC, Intel Xeon).", "r²SCAN bands of a bulk crystal, in VASP (3 atoms): 272 s on 32 vCPUs (AMD EPYC).", "PBEsol relaxation of a bulk crystal, in VASP, 4 runs (1 to 3 atoms): 10 to 131 s each on 16 vCPUs (AMD EPYC, Intel Xeon).", "PBEsol bands of a bulk crystal, in VASP (3 atoms): 109 s on 32 vCPUs (AMD EPYC).", "RPBE relaxation of a bulk crystal, in VASP, 4 runs (1 to 3 atoms): 12 to 18 s each on 16 vCPUs (AMD EPYC, Intel Xeon).", "RPBE bands of a bulk crystal, in VASP (3 atoms): 127 s on 32 vCPUs (AMD EPYC).", "PBEsol relaxation of a wire, in VASP, 2 runs (89 atoms): 6,829 to 10,395 s each on 32 vCPUs (Intel Xeon).", "r²SCAN relaxation of a wire, in VASP (89 atoms): 6,046 s on 32 vCPUs (AMD EPYC).", "r²SCAN single point of a wire, in VASP, 2 runs (89 atoms): 7,827 to 8,452 s each on 32 vCPUs (AMD EPYC, Intel Xeon).", "r²SCAN bands of a wire, in VASP (89 atoms): 25,238 s on 32 vCPUs (Intel Xeon).", "r²SCAN single point of a bulk crystal, in VASP, 2 runs (1 to 3 atoms): 51 to 157 s each on 16 vCPUs (AMD EPYC, Intel Xeon).", "PBEsol bands of a wire, in VASP (89 atoms): 14,569 s on 32 vCPUs (AMD EPYC).", "PBEsol single point of a bulk crystal, in VASP, 2 runs (1 to 3 atoms): 25 to 83 s each on 16 vCPUs (AMD EPYC).", "RPBE bands of a wire, in VASP (89 atoms): 15,738 s on 32 vCPUs (AMD EPYC).", "RPBE single point of a bulk crystal, in VASP, 2 runs (1 to 3 atoms): 23 to 55 s each on 16 vCPUs (AMD EPYC, Intel Xeon)."]}